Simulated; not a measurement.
{"formula": "Pu2O3", "space_group": "P-3m1", "property": "a calculation that gave no result", "of": {"calculation": "the phonons' Boltzmann equation", "settings": {"functional": "r2SCAN", "temperature": 300, "grain": 100}}, "method": {"name": "the phonons' Boltzmann equation, for the crystal as relaxed in r²SCAN", "program": "dft"}, "notes": ["The remaining notes are on the crystal's structure and ground state.", "A real form can lie above another if it is made at high pressure or temperature. DFT can also misrank two forms, as r²SCAN puts rutile above anatase, and hcp Co above bcc.", "A partly filled 5f shell has several states in r²SCAN, and a calculation can end in one that is up to 0.1 eV per atom above the lowest, with another gap and another ranking of the magnetic orders.", "r²SCAN puts the filled 5f levels of plutonium too high and the empty ones too low, so the real gap may be much wider than r²SCAN's, as it was by 1.5 to 2 eV in our tests of three dioxides.", "r²SCAN can choose the wrong magnetic order, or give one to a crystal that really has none."], "caution": "The crystal's structure or ground state is in some doubt; see the notes after the results.", "structure": {"cell": {"a": 3.825, "c": 5.885}, "sites": [["Pu", "2d", "1/3", "2/3", 0.2408], ["O", "1a", 0, 0, 0], ["O", "2d", "1/3", "2/3", 0.6453]], "relaxed_in": "r²SCAN", "starting_structure": "a measured one from the Crystallography Open Database"}, "ground_state": {"method": "r²SCAN", "program": "dft", "energy_above_hull_meV_per_atom": 54, "magnetic_order": "ferromagnetic", "kind_of_order_is_decided_in_this_method": false}, "notes_on_the_results": {"notes": ["The conductivity isn't settled, since the calculation of too many of the first displaced supercells failed.", "The remaining notes are on the crystal's structure and ground state.", "The crystal lies 54 meV per atom above another structure of this formula, one from the Materials Project in space group Ia-3.", "The ground state's moments on plutonium are the spins alone, without the orbital moments that spin–orbit coupling brings. The real moments on plutonium, and their order, may be quite different, or they may vanish.", "A distortion to a lower symmetry strains the crystal by up to 0.4% and shifts atoms by up to 0.03 Å, which is averaged out in the structure that is given."]}, "run_times": {"this_calculation": ["Drawing of randomly displaced supercells: 1 s on 4 vCPUs (AMD EPYC).", "r²SCAN single point, with its SCF unconverged, 6 runs (spin-polarised): from 22 min (60 atoms, 3×3×3 k-mesh) to 6.0 h (100 atoms, 24 k-points) on 16 vCPUs (AMD EPYC), summing to 18 h.", "r²SCAN single point, out of memory, 2 runs (100 atoms, 24 k-points, spin-polarised): 2 to 6 s each on 32 vCPUs (AMD EPYC).", "r²SCAN single point, 2 runs (60 atoms, 3×3×3 k-mesh, spin-polarised): 67 to 78 min each on 32 vCPUs (Intel Xeon).", "Together these used 360 vCPU-hours."]}}